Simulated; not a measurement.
{"formula": "TaFeIrZn", "space_group": "F-43m", "property": "a calculation that gave no result", "of": {"calculation": "the spins' linear response", "settings": {"transition": "Néel", "functional": "r2SCAN"}}, "method": {"name": "the spins' linear response, for the crystal as relaxed in r²SCAN", "program": "dft"}, "notes": ["The remaining notes are on the crystal's structure and ground state.", "r²SCAN puts the magnetic metals Cr, Fe and Co too low in energy beside many of their compounds, so one that has been made can seem unstable, most of all where that element is among its competing phases.", "r²SCAN can give a metal moments that are too large, or that the real one lacks, and can choose the wrong order."], "caution": "The crystal's structure or ground state is in some doubt; see the notes after the results.", "structure": {"cell": {"a": 6.109}, "sites": [["Ta", "4a", 0, 0, 0], ["Fe", "4c", 0.25, 0.25, 0.25], ["Ir", "4d", 0.75, 0.75, 0.75], ["Zn", "4b", 0.5, 0.5, 0.5]], "relaxed_in": "r²SCAN", "starting_structure": "a calculated one from the Open Quantum Materials Database"}, "ground_state": {"method": "r²SCAN", "program": "dft", "energy_above_hull_meV_per_atom": 61, "magnetic_order": "antiferromagnetic"}, "notes_on_the_results": {"notes": ["The calculation in r²SCAN gave no ordering temperature. The response couldn't be completed, as happens where a moment dies on the finer mesh or the state is unstable, so there are no values.", "The remaining notes are on the crystal's structure and ground state.", "In its magnetic order, a distortion strains the crystal by up to 1.4%, which is averaged out in the structure that is given."]}, "run_times": {"this_calculation": ["r²SCAN single point (8 atoms, 150 k-points, spin-polarised, light settings): 13 s on 4 vCPUs (AMD EPYC).", "r²SCAN single point with exchange couplings, stopped by an error (8 atoms, 864 k-points, spin-polarised): 2.2 min on 16 vCPUs (AMD EPYC).", "Together these used 36 vCPU-minutes."]}}